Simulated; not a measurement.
{"formula": "Ba3Sc2Cr2As2O5", "space_group": "I4/mmm", "property": "surface energy and work function", "of": {"face": "(1 0 3)", "terminations": ["Ba, with CrO (out of CrO2) at 0.64 Å and As at 1.20 Å beneath it as cut", "O (out of CrO2), with Sc at 0.11 Å and O at 0.89 Å beneath it as cut"]}, "method": {"name": "r²SCAN on a slab", "program": "dft", "known_error": "In our r²SCAN tests on four faces of Fe and Ni, work functions were 0.25 to 1.0 eV too low, and Fe's mean surface energy matched measurement; other magnets' are untested."}, "notes": ["Those differ slightly, which adds to the error of any difference between the runs, and can by itself fail a check.", "The slab was started in the crystal's magnetic order, and no other was tried at the face.", "The surface stress is rough: in our test on one face of a metal, it went from 0.8 to 1.9 N/m with the mesh and the thickness.", "The moments are sizes, for each element's outermost atoms, however deep those lie. Each is within a sphere whose radius is about 0.4 of its atom's shortest bond, so a change in that bond at the face changes the value by that alone.", "The cut isn't flat, but goes round some atoms.", "The slab's two sides differ, so its energy and stress are their means, and any pair of numbers is in the order of the terminations.", "The slab is bare and stoichiometric. A learned potential (PET-OMat) chose its cut and starting positions, from which r²SCAN relaxed it, with its middle held. A reconstruction may have been missed, and no other thickness was tried.", "The remaining notes are on the crystal's structure and ground state.", "Without a U, r²SCAN can turn an insulating oxide or halide with moments into a metal.", "r²SCAN can give a metal moments that are too large, or that the real one lacks, and can choose the wrong order."], "values": {"mean_surface_energy_J_per_m2": 0.94, "work_function_eV": [2.09, 2.78], "mean_tensile_surface_stress_averaged_over_directions_N_per_m": 1.1, "outer_atoms_move_out_from_slab_middle_A": [{"Ba": -0.04}, {"O": 0.09}], "moment_within_spheres_of_topmost_atoms_μB": [{"Cr": 3.41}, {"Cr": 3.39}], "their_moment_within_spheres_in_the_crystal_μB": [{"Cr": 3.19}, {"Cr": 3.19}]}, "structure": {"cell": {"a": 4.157, "c": 29.087}, "sites": [["Ba", "2a", 0, 0, 0], ["Ba", "4e", 0, 0, 0.1365], ["Sc", "4e", 0, 0, 0.4319], ["Cr", "4d", 0, 0.5, 0.25], ["As", "4e", 0, 0, 0.3014], ["O", "2b", 0, 0, 0.5], ["O", "8g", 0, 0.5, 0.0777]], "relaxed_in": "r²SCAN", "starting_structure": "a calculated one from the Open Quantum Materials Database", "slab": {"atoms": 42, "thickness_A": 11.5, "surface_cell": {"a": 4.16, "b": 15.96, "gamma": 97.5}}}, "ground_state": {"method": "r²SCAN", "program": "dft", "energy_above_hull_meV_per_atom": 0, "magnetic_order": "antiferromagnetic"}, "notes_on_the_results": {"notes": ["The cut breaks 9.1 Ba–O (2.69 to 3.07 Å), 6.1 Ba–As (3.45 Å), 3.0 Cr–As (2.56 Å), 3.0 Cr–Cr (2.94 Å) and 3.0 Sc–O (2.10 Å) bonds per nm², for the two new faces together.", "Another cut of this face gives 0.94 J/m²."]}, "run_times": {"this_property": ["The learned potential PET-OMat, first guess at the structure, which DFT may not use (14 atoms): 7 s on 4 vCPUs (Intel Xeon).", "The learned potential PET-OMat, screening and relaxations of candidate slabs, 5 runs: from 71 s (at most 96 atoms, 1 face) to 2.4 min (at most 96 atoms, 12 faces) on 16 vCPUs, summing to 7.9 min.", "r²SCAN relaxation in a fixed cell, 4 runs (spin-polarised, cell with vacuum): from 43 s (14 atoms, 81 k-points, 6 steps) to 17 min (84 atoms, 15 k-points, 10 steps) on 16 vCPUs (AMD EPYC), summing to 27 min.", "r²SCAN single point, 9 runs (spin-polarised): from 57 s (14 atoms, 169 k-points, cell with vacuum) to 12 min (84 atoms, 28 k-points, cell with vacuum) on 16 vCPUs (AMD EPYC), summing to 43 min.", "r²SCAN relaxation in a fixed cell (28 atoms, 49 k-points, spin-polarised, cell with vacuum, 6 steps): 17 min on 16 vCPUs (AMD EPYC).", "r²SCAN single point (28 atoms, 100 k-points, spin-polarised, cell with vacuum): 10 min on 16 vCPUs (AMD EPYC).", "Together these used 28 vCPU-hours.", "These runs were for 5 cuts of its faces together."]}}